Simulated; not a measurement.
{"material": "amorphous SiO₂/largely crystalline HfO₂ with an oxide layer of 75% V and 25% Ti", "family": "dipole layers between amorphous silica and largely crystalline hafnia", "design": {"dopant": "V", "codopant": "Ti", "share": 25}, "added_cations_1e14_per_cm2": {"Ti": 1.81, "V": 5.44}, "method": "Learned potentials made this structure. NEP89 quenched the two films, and PET-MAD relaxed them, and then, with every mass set to 25 u, melted the middle of the stack at 5000 K, held it at 3200 K for 4.5 ps, cooled it to 1400 K in 9 ps and then to 100 K, and relaxed it. r²SCAN at 500 eV (PAW, Γ point, dipole correction) then relaxed it for up to 12 steps, towards 0.12 eV/Å. Atoms tagged 0 stayed where the potentials put them, and those tagged 2 moved as one body. The undoped stacks' and crystalline oxides' values were calculated beforehand in the DFT code, with the same PAW files. A threshold shift is the vacuum step of a blank, which is the same stack with a layer of HfO₂, less this stack's.", "check_against_measurements": "This method missed its check: for six elements, differences between mean shifts were 0.32 V off, where 0.25 was allowed and predicting no change gives 0.44. That supports a large change's direction, and not its size. The other quantities are unchecked. Measured with Ti alone, in other stacks: about +0.25 V for 1 nm of its oxide (Maeng et al., Applied Physics Letters 96, 082905, 2010). No measured shift was compared for V.", "limits": "There is no silicon channel, gate metal or fixed charge, and the layer was put at the interface by hand. The potentials have no explicit long-range electrostatics. PET-MAD's energies favour large dipoles more than r²SCAN's do, so it probably exaggerates differences between layers. The slab's free faces can set its gap. The melt's height is fixed by an assumed volume for each oxide, which the added thickness mostly repeats.", "note": "This is one small glass. Its step scatters from glass to glass by 0.6 to 1.2 V, depending on the layer, so only the mean of many is a prediction. A state's shares are as the DFT code divides it among the atoms, and another division would give other shares.", "zero_of_the_shifts": "The blank only adds HfO₂ to HfO₂, which should shift nothing, yet its vacuum step lies 0.26 ± 0.05 V from that of the stack with no layer, for an unknown cause. So the zero of these shifts is unsure by about that much, and those from the blank were mostly more negative than the measured ones. This layer's mean shift is negative from the blank and positive from the stack with no layer, so the calculation doesn't show which way it moves a threshold.", "threshold_shift_of_all_cells_V": {"mean": -0.222, "standard_error": 0.061, "cells": 125, "mean_from_the_stack_with_no_layer": 0.061}, "r2SCAN": {"vacuum_step_hafnia_less_silica_eV": -1.533, "slab_gap_eV": 2.157, "highest_filled_state_shares": {"O": 0.95, "Si": 0.0, "Hf": 0.04, "Ti": 0.0, "V": 0.01}, "lowest_empty_state_shares": {"O": 0.22, "Si": 0.0, "Hf": 0.02, "Ti": 0.01, "V": 0.74}, "threshold_shift_V": 0.506, "largest_force_left_eV_per_angstrom": 0.091, "dopants": {"Ti": {"effective_coordination_number": 4.01, "oxygen_bond_angstrom": 1.852, "share_of_its_oxygens_on_Si": 0.22, "share_of_its_oxygens_on_Hf": 0.67}, "V": {"effective_coordination_number": 3.89, "oxygen_bond_angstrom": 1.723, "share_of_its_oxygens_on_Si": 0.28, "share_of_its_oxygens_on_Hf": 0.56}}, "Si_O_Si_bridges": 43, "oxygens_on_one_Si": 10, "O_O_bonds": 0}, "structure_from_the_learned_potentials": {"cell_angstrom": [10.5, 10.5, 30.0], "elements": "O Si O Si O O O O O O Si O Si O O O O Si O Si O O O Si O O Si O O O O Si Si Si O O Si O Si O O O O O O O Si Si Si O Si O Si Si O Si O O O O Si O Si Si O O O O O O Si O O Hf O O O O O O O Hf O O Hf O O Hf Hf Hf Hf O O O O O Hf O O O O O Hf O Hf Hf Hf O Hf O Hf Hf O O O Hf O Hf Hf O O O O Hf O O O O O O Hf O O Hf O O Hf O O Hf Hf O O O O O Ti O V O O O V V V O Ti O O O V O O O O O O O V O O", "tags": "100011000101101101011011100110011111000111001110001001111000010000000100112112122211122211122211212112212121122112112112212212222112221121122211111111111111111111111111111", "positions_angstrom": [[1.547, 3.588, 10.011], [8.499, 0.38, 6.614], [6.005, 5.307, 8.207], [9.253, 5.872, 7.15], [6.944, 2.065, 12.406], [6.838, 3.6, 10.176], [2.183, 1.842, 8.395], [8.112, 10.235, 8.058], [0.698, 2.908, 6.475], [8.931, 2.8, 14.378], [9.8, 2.844, 7.322], [7.237, 6.751, 10.253], [1.019, 2.109, 9.517], [5.594, 0.103, 7.588], [0.289, 1.371, 13.443], [7.559, 0.607, 14.394], [1.512, 9.627, 8.064], [6.359, 8.024, 10.699], [10.091, 1.973, 8.658], [8.825, 6.667, 9.99], [4.28, 4.0, 9.826], [7.318, 10.379, 5.602], [6.988, 1.027, 9.937], [2.913, 4.247, 10.647], [4.968, 7.375, 11.14], [7.854, 5.862, 6.317], [1.434, 7.113, 6.3], [9.616, 9.98, 12.196], [2.78, 8.35, 10.033], [1.994, 0.681, 6.035], [9.397, 4.352, 7.688], [8.778, 8.592, 12.186], [0.463, 0.388, 12.193], [10.453, 2.295, 14.71], [9.361, 5.208, 10.359], [3.01, 7.756, 12.656], [5.011, 2.874, 6.4], [5.503, 6.865, 6.099], [4.252, 7.87, 6.107], [6.121, 9.048, 9.482], [8.657, 7.69, 13.541], [0.837, 1.112, 10.783], [9.069, 6.907, 8.413], [4.816, 9.271, 5.391], [9.503, 7.768, 10.965], [2.756, 5.86, 10.779], [7.451, 2.271, 10.885], [2.5, 8.381, 8.456], [2.096, 2.129, 6.791], [8.59, 2.023, 6.592], [3.358, 7.315, 11.152], [5.71, 4.23, 5.818], [5.738, 3.947, 9.083], [9.335, 4.327, 11.7], [8.992, 2.794, 11.205], [7.485, 2.159, 13.933], [0.303, 4.466, 12.362], [1.685, 7.072, 7.92], [0.053, 6.23, 6.182], [9.991, 10.393, 6.308], [1.025, 9.971, 6.534], [2.976, 3.631, 12.169], [6.66, 10.376, 8.77], [6.28, 5.552, 6.606], [3.852, 8.416, 7.574], [5.303, 1.534, 5.518], [3.381, 3.003, 6.365], [5.571, 2.79, 7.944], [1.128, 8.597, 5.705], [1.795, 10.06, 12.598], [5.718, 0.02, 5.965], [2.946, 6.941, 5.614], [0.908, 2.56, 19.952], [8.344, 9.596, 18.99], [6.387, 9.16, 22.789], [10.196, 5.772, 18.593], [8.453, 7.852, 20.348], [6.385, 3.913, 22.79], [4.804, 7.679, 20.584], [8.137, 3.587, 24.601], [8.137, 8.838, 24.602], [4.635, 5.027, 23.084], [5.624, 0.856, 16.223], [4.428, 8.158, 17.481], [9.568, 1.776, 20.63], [9.886, 9.161, 22.785], [1.144, 1.144, 24.549], [8.136, 10.276, 23.076], [0.867, 1.612, 18.026], [4.806, 9.441, 19.318], [10.187, 6.895, 17.022], [9.889, 1.186, 22.594], [4.638, 1.144, 24.548], [2.883, 3.914, 22.791], [2.318, 5.639, 13.898], [0.872, 10.332, 20.814], [4.637, 10.275, 23.076], [4.616, 2.633, 19.796], [1.134, 3.585, 24.609], [2.972, 5.325, 18.887], [6.574, 8.561, 18.887], [6.386, 6.437, 22.599], [2.886, 7.691, 24.18], [8.176, 5.395, 20.984], [2.885, 2.438, 24.176], [4.737, 1.863, 17.769], [9.886, 2.44, 24.177], [2.829, 8.625, 19.4], [3.013, 6.723, 20.526], [1.132, 8.838, 24.603], [1.136, 5.025, 23.083], [9.873, 6.373, 20.437], [6.399, 5.971, 18.703], [2.888, 1.191, 22.588], [8.156, 0.109, 20.829], [2.774, 3.688, 20.16], [4.632, 3.585, 24.604], [6.7, 6.809, 20.404], [6.289, 7.154, 17.107], [9.889, 3.91, 22.79], [8.129, 1.148, 24.546], [4.22, 3.3, 16.228], [1.142, 6.397, 24.552], [1.135, 10.277, 23.075], [8.334, 7.555, 17.154], [2.891, 6.441, 22.596], [2.884, 9.165, 22.794], [9.886, 6.436, 22.599], [8.138, 6.396, 24.554], [6.873, 5.709, 15.522], [6.229, 1.658, 20.588], [6.384, 1.187, 22.59], [4.637, 8.834, 24.602], [6.387, 7.688, 24.181], [8.024, 10.266, 17.06], [7.913, 2.74, 20.541], [9.886, 7.693, 24.178], [4.21, 5.048, 21.001], [4.854, 0.016, 20.986], [6.384, 2.439, 24.174], [8.138, 5.026, 23.081], [4.636, 6.394, 24.558], [0.761, 8.166, 14.225], [1.064, 7.652, 20.668], [1.355, 5.106, 20.958], [6.208, 0.696, 18.862], [8.363, 6.051, 14.304], [6.342, 8.727, 15.62], [1.118, 9.168, 19.641], [0.109, 1.74, 16.216], [4.679, 5.596, 16.625], [9.618, 0.953, 18.822], [5.858, 4.135, 16.008], [2.138, 8.802, 13.769], [6.883, 10.304, 15.823], [7.211, 8.864, 11.802], [2.834, 9.006, 17.052], [1.474, 10.275, 18.086], [3.798, 0.163, 17.975], [1.503, 7.828, 17.021], [3.227, 4.685, 17.2], [6.408, 3.177, 14.649], [2.939, 9.385, 15.243], [10.171, 8.684, 18.774], [1.155, 3.396, 14.688], [8.318, 4.958, 12.818], [6.461, 3.399, 17.327], [1.929, 5.179, 16.474], [1.757, 4.297, 13.311], [9.732, 5.814, 15.37], [2.686, 2.903, 18.098]]}, "structure_after_r2SCAN": {"cell_angstrom": [10.5, 10.5, 30.0], "elements": "O Si O Si O O O O O O Si O Si O O O O Si O Si O O O Si O O Si O O O O Si Si Si O O Si O Si O O O O O O O Si Si Si O Si O Si Si O Si O O O O Si O Si Si O O O O O O Si O O Hf O O O O O O O Hf O O Hf O O Hf Hf Hf Hf O O O O O Hf O O O O O Hf O Hf Hf Hf O Hf O Hf Hf O O O Hf O Hf Hf O O O O Hf O O O O O O Hf O O Hf O O Hf O O Hf Hf O O O O O Ti O V O O O V V V O Ti O O O V O O O O O O O V O O", "tags": "100011000101101101011011100110011111000111001110001001111000010000000100112112122211122211122211212112212121122112112112212212222112221121122211111111111111111111111111111", "positions_angstrom": [[1.548, 3.54, 10.042], [8.499, 0.38, 6.614], [6.005, 5.307, 8.207], [9.253, 5.872, 7.15], [6.924, 1.976, 12.369], [6.842, 3.591, 10.174], [2.183, 1.842, 8.395], [8.112, 10.235, 8.058], [0.698, 2.908, 6.475], [8.864, 2.602, 14.37], [9.8, 2.844, 7.322], [7.224, 6.729, 10.233], [1.017, 2.08, 9.511], [5.594, 0.103, 7.588], [0.31, 1.346, 13.334], [7.474, 0.395, 14.31], [1.512, 9.627, 8.064], [6.348, 8.007, 10.673], [10.091, 1.973, 8.658], [8.812, 6.633, 9.981], [4.29, 3.974, 9.853], [7.318, 10.379, 5.602], [6.973, 1.021, 9.92], [2.911, 4.22, 10.66], [4.96, 7.351, 11.115], [7.854, 5.862, 6.317], [1.434, 7.113, 6.3], [9.607, 9.914, 12.194], [2.774, 8.341, 10.034], [1.994, 0.681, 6.035], [9.397, 4.352, 7.688], [8.754, 8.531, 12.192], [0.46, 0.309, 12.132], [10.409, 2.152, 14.656], [9.325, 5.163, 10.342], [2.986, 7.644, 12.637], [5.011, 2.874, 6.4], [5.503, 6.865, 6.099], [4.252, 7.87, 6.107], [6.122, 9.036, 9.464], [8.587, 7.624, 13.537], [0.827, 1.024, 10.723], [9.069, 6.907, 8.413], [4.816, 9.271, 5.391], [9.491, 7.706, 10.982], [2.742, 5.834, 10.721], [7.443, 2.25, 10.868], [2.5, 8.381, 8.456], [2.096, 2.129, 6.791], [8.59, 2.023, 6.592], [3.352, 7.275, 11.118], [5.71, 4.23, 5.818], [5.738, 3.947, 9.083], [9.302, 4.291, 11.689], [8.984, 2.753, 11.202], [7.43, 1.965, 13.904], [0.266, 4.472, 12.35], [1.685, 7.072, 7.92], [0.053, 6.23, 6.182], [9.991, 10.393, 6.308], [1.025, 9.971, 6.534], [2.95, 3.658, 12.202], [6.66, 10.376, 8.77], [6.28, 5.552, 6.606], [3.852, 8.416, 7.574], [5.303, 1.534, 5.518], [3.381, 3.003, 6.365], [5.571, 2.79, 7.944], [1.128, 8.597, 5.705], [1.794, 9.985, 12.549], [5.718, 0.02, 5.965], [2.946, 6.941, 5.614], [0.812, 2.166, 19.877], [8.292, 9.182, 18.83], [6.28, 8.767, 22.712], [10.109, 5.429, 18.472], [8.446, 7.429, 20.189], [6.278, 3.52, 22.714], [4.714, 7.316, 20.503], [8.03, 3.194, 24.524], [8.03, 8.445, 24.525], [4.528, 4.634, 23.007], [5.496, 0.528, 16.132], [4.387, 7.904, 17.395], [9.484, 1.325, 20.535], [9.779, 8.768, 22.709], [1.036, 0.752, 24.472], [8.028, 9.883, 22.999], [0.785, 1.271, 17.938], [4.721, 9.116, 19.256], [10.125, 6.675, 17.003], [9.782, 0.793, 22.518], [4.53, 0.752, 24.471], [2.776, 3.521, 22.714], [2.194, 5.601, 13.964], [0.753, 9.949, 20.722], [4.53, 9.882, 23.0], [4.524, 2.288, 19.744], [1.027, 3.192, 24.532], [2.869, 5.004, 18.842], [6.486, 8.231, 18.885], [6.279, 6.044, 22.522], [2.778, 7.298, 24.104], [8.07, 5.008, 20.905], [2.778, 2.045, 24.099], [4.659, 1.537, 17.702], [9.779, 2.047, 24.1], [2.75, 8.291, 19.329], [2.938, 6.372, 20.465], [1.024, 8.445, 24.526], [1.029, 4.632, 23.006], [9.806, 5.904, 20.36], [6.347, 5.655, 18.614], [2.781, 0.798, 22.512], [8.073, -0.313, 20.722], [2.672, 3.317, 20.077], [4.525, 3.192, 24.528], [6.644, 6.464, 20.322], [6.204, 6.889, 17.054], [9.782, 3.517, 22.713], [8.022, 0.755, 24.469], [4.148, 3.017, 16.192], [1.035, 6.004, 24.476], [1.028, 9.884, 22.999], [8.253, 7.377, 17.187], [2.784, 6.048, 22.52], [2.777, 8.772, 22.717], [9.778, 6.044, 22.522], [8.031, 6.004, 24.477], [6.8, 5.47, 15.524], [6.146, 1.299, 20.517], [6.277, 0.794, 22.513], [4.53, 8.441, 24.525], [6.28, 7.296, 24.104], [7.888, 10.004, 16.961], [7.856, 2.333, 20.482], [9.779, 7.3, 24.101], [4.091, 4.672, 20.931], [4.76, -0.334, 20.923], [6.277, 2.046, 24.097], [8.031, 4.634, 23.004], [4.529, 6.001, 24.481], [0.687, 8.105, 14.109], [0.959, 7.267, 20.531], [1.216, 4.715, 20.883], [6.102, 0.377, 18.78], [8.247, 5.973, 14.279], [6.303, 8.421, 15.492], [1.048, 8.796, 19.542], [0.108, 1.473, 16.103], [4.579, 5.315, 16.599], [9.544, 0.56, 18.699], [5.783, 3.876, 16.004], [2.092, 8.708, 13.706], [6.785, 10.021, 15.7], [7.2, 8.832, 11.782], [2.772, 8.744, 16.967], [1.396, 9.941, 17.992], [3.7, -0.131, 17.948], [1.48, 7.524, 16.896], [3.138, 4.385, 17.16], [6.33, 2.94, 14.636], [2.88, 9.241, 15.202], [10.146, 8.333, 18.594], [1.031, 3.329, 14.676], [8.259, 4.878, 12.803], [6.398, 3.109, 17.296], [1.844, 4.904, 16.448], [1.684, 4.257, 13.335], [9.636, 5.707, 15.295], [2.588, 2.594, 18.032]]}, "run_times": ["melt and quench of 2 cells with the learned potential PET-MAD, 64 runs (171 atoms): 2,806 to 5,474 s each on 4 vCPUs (AMD EPYC, Intel Xeon).", "r²SCAN relaxation, 127 runs (171 atoms): 115 to 875 s each on 16 vCPUs (AMD EPYC, Intel Xeon).", "HSE06 single point, 4 runs (171 atoms): 516 to 1,240 s each on 16 vCPUs (AMD EPYC, Intel Xeon)."]}